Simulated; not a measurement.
{"property": "formation energy and charge levels of a defect in a 2D semiconductor or insulator", "host": "monolayer MoSe₂ (2H)", "formula": "MoSe2", "defect": "vanadium (V) on a site of Mo", "symbol": "V_Mo", "series": ["Atoms on a site of Mo, in monolayer MoSe₂, with what is put in changing", "Monolayers with V on the site of a cation, with the host changing"], "method": "Plane-wave PAW DFT in our DFT code, on a free-standing monolayer that repeats only in its plane, with no symmetry and no vibrations. r²SCAN+rVV10 made 70 rough relaxations in a cell of 48 sites at one k-point, from different sites, remade bonds, random moves and net spins, and from the lowest neutral shapes among 120 relaxations in the learned potential PET-MAD and in another. r²SCAN+rVV10 relaxed the lowest few at each charge in the main cell of 108 sites at Γ, and HSE06, which has no dispersion here, relaxed the lowest few of those, and each charge's shape at the next. r²SCAN+rVV10 also tried HSE06's lowest. rev-vdW-DF2 relaxed only r²SCAN+rVV10's lowest, or failing that HSE06's. Each of these three functionals has its own lattice, which is held. Forces were brought under 0.025 eV/Å. The charges from −2 to +2 were tried. The screened hybrid is a single point on HSE06's structure. It is r²SCAN with a share of exact exchange that follows the sheet's calculated screening, from 6% at short range to 100% at long range. Spin–orbit coupling is only in the values that name it, which are single points with any moment along the normal. Each listed charge's lowest state in the main cell was tested by our DFT code's search for lower electronic states. A charged cell is corrected to a lone defect by our own form of the dielectric-slab correction (after Komsa and others, Phys. Rev. X 4, 031044), with r²SCAN+rVV10's static polarisabilities and the far atoms' potentials.", "lab_check_and_known_error": "This kind missed its lab check for levels, sites and ionisation energies, and passed it for the type of doping. The levels were measured by tunnelling in Mo and W dichalcogenides on substrates, while these sheets are free, and are themselves uncertain by 0.1 to 0.35 eV. With spin–orbit shifts added, HSE06's one-electron levels missed 21 measured depths by 0.30 eV on average (14% of the gap, against a mark of 10%), mostly by being shallower, and ordered 87% of clearly different pairs rightly. Its charge transition levels missed 12 by 0.29 eV (15%), the screened hybrid's by 0.27 (14%), and both ordered only 55% rightly. HSE06 had the measured type of doping in 24 of 26 cases, and the site, shape or spin in 10 of 14, some of them measured on thicker crystals, and two hosts' ionisation energies missed by 3% on average. Before doubtful measurements were set aside those were 25 of 29, 10 of 15 and, for three hosts, 6%. No formation energy was checked against a measurement. In r²SCAN+rVV10, and mostly in Mo and W dichalcogenides, a cell about twice as large moved formation energies and levels by 0.02 eV on average (under 1% of the mean energy or gap), though a shallow carrier's can move by 0.2. In that functional VASP repeated 49 formation energies to 0.02 eV on average (0.7% of their mean size), and 99 levels to under 0.01 eV (0.3% of the gap). In 59 cases from across this kind, a search with three times the starts found an HSE06 state that was over 0.1 eV lower (4% of a typical gap) at 10 of 195 charges, by up to 0.85 eV, though at none in a Mo or W dichalcogenide.", "definitions": "A defect counts as named while its guests stay near their sites and no other atom leaves its own by most of a bond. Other defects of the same atoms, such as swaps, weren't searched in full. Charge transition levels are thermodynamic, between the lowest shapes and spins found at each charge, and include the weakly screened energy of charging a sheet in vacuum. Of the band gaps, only the screened hybrid's and G₀W₀'s have that energy too, so a level just beyond another method's edge (a negative depth) can be inside a free sheet's gap. The screened hybrid's depths can be a few tenths of an eV too large, as its gap is mostly wider than G₀W₀'s and lacks spin–orbit coupling. A substrate or a dielectric would narrow the gap, and make donors and acceptors shallower. A carrier spreads over the cell if its mean weight on the outer half of the atoms is over 60% of that on all. A charge that is only such a carrier isn't counted, and a method that doesn't hold a charge has no value for its levels. A defect that is positive at mid-gap acts as a donor, and one that is negative as an acceptor, while a neutral one may still be a deep trap. There two charges are given where a level lies within 0.1 eV, and a neutral defect's spread carrier counts as given up. The screening length is 2π times the in-plane polarisability. One-electron levels are Kohn–Sham eigenvalues above that method's valence band, aligned by the far atoms with no charge correction. They're among the ten bands on either side of the last filled one, less those that spread over the cell. Without spin or spin–orbit coupling each holds two electrons. HSE06's solid reservoirs have r²SCAN+rVV10's cells, which are scaled to its own minimum unless they hold layers, chains or molecules. In a limit that is rich in one of the host's elements, the monolayer sets the other's, and no further compound is considered. A method in which the monolayer is unstable against its elements has no such limits. Heights count from the bent sheet, and nearest atoms are in Å from the defect's middle, with z along the normal. Moments are Hirshfeld's. A small v is a vacancy.", "notes": ["HSE06 suits metals poorly, so its formation energies that rest on metallic vanadium are less sure, though the levels don't rest on that. In HSE06, r²SCAN+rVV10 and rev-vdW-DF2 that metal has a cohesion of about 3.5, 4.9 and 5.6 eV an atom.", "At the charge +2, HSE06 didn't hold a further hole at the defect.", "At the charge -2, r²SCAN+rVV10 didn't hold a further electron at the defect."], "host_values": {"lattice_constants_Å": {"HSE06": [3.281], "r²SCAN+rVV10": [3.304], "rev-vdW-DF2": [3.304]}, "bonds_in_HSE06_Å": {"Mo–Se": [2.51]}, "band_gap_eV": {"HSE06": 1.98, "screened hybrid": 2.44, "r²SCAN+rVV10": 1.57, "rev-vdW-DF2": 1.49, "r²SCAN+rVV10 with spin–orbit coupling": 1.46, "G₀W₀ from r²SCAN, on HSE06's structure": 2.18}, "valence_band_from_the_vacuum_eV": {"HSE06": -5.72, "screened hybrid": -5.99, "r²SCAN+rVV10": -5.58, "rev-vdW-DF2": -5.53, "r²SCAN+rVV10 with spin–orbit coupling": -5.48}, "static_screening_length_in_r²SCAN+rVV10_Å": 49.5, "carriers_trapped_by_the_perfect_sheet": {"about": "In the same cells and methods, the sheet with no defect was searched for a pair of holes or of electrons that traps itself, from joined atoms and broken bonds, and in HSE06 for a single carrier, from a few distortions. A positive depth means that they are lower trapped than in the band, and a negative one that the state is metastable. No barrier to trapping was calculated, and none of this was checked against a measurement.", "states": [{"carriers": "an electron", "structure_in_HSE06": "No bond is made or broken. The largest moment is 0.53 μB, on Mo.", "transition": "(0/-1)", "below_the_conduction_band_eV": {"HSE06": -0.29, "screened hybrid": -0.07}}]}, "formation_energy_eV_per_formula_unit": {"HSE06": -2.31, "r²SCAN+rVV10": -2.05, "rev-vdW-DF2": -1.85}}, "formation_energy_when_neutral_eV": {"from non-magnetic bcc V and bcc Mo": {"HSE06": 0.18, "r²SCAN+rVV10": 0.16, "rev-vdW-DF2": 0.2}, "on the two limits": "They are lower bounds, since a guest's own compounds with the host's elements may form first, which can raise them by several eV.", "Mo-rich, with V from non-magnetic bcc V": {"HSE06": 0.18, "r²SCAN+rVV10": 0.16, "rev-vdW-DF2": 0.2}, "Se-rich, with V from non-magnetic bcc V": {"HSE06": -2.13, "r²SCAN+rVV10": -1.88, "rev-vdW-DF2": -1.65}}, "charge_with_the_Fermi_level_at_mid_gap": {"HSE06": "-1", "screened hybrid": "-1", "r²SCAN+rVV10": "-1", "rev-vdW-DF2": "-1"}, "charges_stable_within_the_gap": {"HSE06": [0, -1], "screened hybrid": [1, 0, -1]}, "charge_transition_levels": [{"transition": "(+1/0)", "from_the_vacuum_eV": {"HSE06": -5.82, "screened hybrid": -5.83, "r²SCAN+rVV10": -5.8, "rev-vdW-DF2": -5.77, "r²SCAN+rVV10 with spin–orbit coupling": -5.78}, "above_the_valence_band_eV": {"HSE06": -0.09, "screened hybrid": 0.15, "r²SCAN+rVV10": -0.22, "rev-vdW-DF2": -0.24, "r²SCAN+rVV10 with spin–orbit coupling": -0.3}, "below_the_conduction_band_eV": {"HSE06": 2.07, "screened hybrid": 2.28, "r²SCAN+rVV10": 1.79, "rev-vdW-DF2": 1.73, "r²SCAN+rVV10 with spin–orbit coupling": 1.76}}, {"transition": "(0/-1)", "from_the_vacuum_eV": {"HSE06": -5.05, "screened hybrid": -5.07, "r²SCAN+rVV10": -5.08, "rev-vdW-DF2": -5.08, "r²SCAN+rVV10 with spin–orbit coupling": -5.05}, "above_the_valence_band_eV": {"HSE06": 0.67, "screened hybrid": 0.91, "r²SCAN+rVV10": 0.5, "rev-vdW-DF2": 0.45, "r²SCAN+rVV10 with spin–orbit coupling": 0.43}, "below_the_conduction_band_eV": {"HSE06": 1.31, "screened hybrid": 1.52, "r²SCAN+rVV10": 1.07, "rev-vdW-DF2": 1.04, "r²SCAN+rVV10 with spin–orbit coupling": 1.04}}], "agreement_of_the_methods": "HSE06, r²SCAN+rVV10 and rev-vdW-DF2 agree on the sign of the formation energy from the elements, and span 0.04 eV, or 20% of the largest. HSE06, screened hybrid, r²SCAN+rVV10 and rev-vdW-DF2 agree on its charge at mid-gap. From the vacuum, the 4 functionals' (+1/0) levels span 0.06 eV, or 3% of HSE06's gap. From the vacuum, the 4 functionals' (0/-1) levels span 0.03 eV, or 2% of HSE06's gap.", "states": [{"charge": 1, "method": "HSE06", "net_spin_μB": 2, "structure": "One V lies on a site of Mo, with 6 Se at 2.47 (×4) and 2.51 (×2) Å and 6 Mo at 3.26 (×2), 3.32 (×2) and 3.38 (×2) Å.", "largest_moments_μB": ["V 1.15", "Mo 0.26", "Mo 0.26", "Mo 0.26", "Mo 0.26", "Mo -0.10", "Mo -0.10"], "Bader_charges_e": ["V +1.31"], "one_electron_levels_in_the_gap_eV": {"HSE06": ["1.50: up, empty, 46% on Mo, 33% on V, 21% on Se", "1.74: up, empty, 55% on Mo, 24% on Se, 21% on V", "1.90: up, empty, 54% on Mo, 27% on Se, 19% on V", "1.97: up, empty, 40% on Mo, 30% on V, 29% on Se", "0.50: down, empty, 62% on Mo, 28% on Se, 10% on V", "0.56: down, empty, 57% on Mo, 30% on Se, 13% on V"], "r²SCAN+rVV10 with spin–orbit coupling": ["0.06: empty", "0.11: empty", "1.19: empty", "1.39: empty"]}, "charge_correction_eV": 0.7, "nearest_atoms": ["V 0.00 0.00 0.00", "Se -0.03 1.87 1.62", "Se 1.60 -0.96 1.62", "Se 1.60 -0.96 -1.62", "Se -0.03 1.87 -1.62", "Se -1.67 -0.97 1.60", "Se -1.67 -0.97 -1.60", "Mo 3.26 0.00 0.00", "Mo 1.63 2.82 0.00", "Mo -1.67 2.87 0.00", "Mo 1.65 -2.88 0.00", "Mo -3.38 -0.04 0.00", "Mo -1.72 -2.90 0.00"], "next_states_found": [{"higher_by_eV": {"HSE06": 0.1}, "net_spin_μB": 0, "structure": "One V lies 0.06 Å sideways from a site of Mo, with 6 Se at 2.46 (×4) and 2.50 (×2) Å and 6 Mo at 3.23 (×2), 3.32 (×2) and 3.39 (×2) Å. Its moments are opposed (a broken-symmetry state), so this isn't a true gap between multiplets."}]}, {"charge": 0, "method": "HSE06", "net_spin_μB": 1, "structure": "One V lies 0.05 Å sideways from a site of Mo, with 6 Se at 2.44 (×2) and 2.49 (×4) Å and 6 Mo at 3.23 (×2), 3.30 (×2) and 3.37 (×2) Å.", "largest_moments_μB": ["V 0.82", "Mo 0.29", "Mo 0.29", "Mo -0.11", "Mo -0.11", "Mo -0.05", "Mo -0.05"], "Bader_charges_e": ["V +1.31"], "one_electron_levels_in_the_gap_eV": {"HSE06": ["1.79: up, empty, 51% on Mo, 30% on V, 18% on Se", "1.91: up, empty, 75% on Mo, 21% on Se", "0.01: down, filled, 66% on Mo, 27% on Se, 7% on V", "0.67: down, empty, 58% on Mo, 30% on Se, 12% on V"], "r²SCAN+rVV10 with spin–orbit coupling": ["0.18: empty"]}, "nearest_atoms": ["V 0.00 0.00 0.00", "Se 1.57 -0.91 1.64", "Se 1.57 -0.91 -1.64", "Se -0.04 1.90 1.61", "Se -1.66 -0.91 1.61", "Se -0.04 1.90 -1.61", "Se -1.66 -0.91 -1.61", "Mo 1.58 -2.82 0.00", "Mo 3.23 0.04 0.00", "Mo 1.62 2.88 0.00", "Mo -1.68 -2.84 0.00", "Mo -3.37 -0.01 0.00", "Mo -1.68 2.92 0.00"]}, {"charge": -1, "method": "HSE06", "net_spin_μB": 0, "structure": "One V lies on a site of Mo, with 6 Se at 2.46 Å and 6 Mo at 3.29 Å.", "Bader_charges_e": ["V +1.32"], "one_electron_levels_in_the_gap_eV": {"HSE06": ["0.13 (×2): filled, 67% on Mo, 25% on Se, 8% on V"], "r²SCAN+rVV10 with spin–orbit coupling": ["0.13 (×2): filled"]}, "charge_correction_eV": 0.73, "nearest_atoms": ["V 0.00 0.00 0.00", "Se -1.60 -0.93 1.61", "Se 0.00 1.85 1.61", "Se -1.60 -0.93 -1.62", "Se 0.00 1.85 -1.62", "Se 1.61 -0.93 -1.62", "Se 1.60 -0.93 1.62", "Mo 1.65 2.84 0.00", "Mo -3.29 0.01 -0.01", "Mo -1.64 -2.85 0.00", "Mo -1.65 2.85 0.00", "Mo 1.64 -2.85 0.00", "Mo 3.29 0.01 0.00"]}], "run_times": ["r²SCAN+rVV10 single point in our DFT code (48 atoms): 16 s on 4 vCPUs (AMD EPYC).", "r²SCAN+rVV10 rough relaxations of the search, up to eight in turn, in our DFT code, 18 runs (48 atoms): 52 to 1,171 s each on 4 vCPUs (AMD EPYC, Intel Xeon).", "relaxations with a learned potential, and not DFT (48 atoms): 5 s on one shared H100.", "relaxations with the learned potential PET-MAD, and not DFT (48 atoms): 71 s on 16 vCPUs (AMD EPYC).", "r²SCAN+rVV10 single point in our DFT code, 5 runs (108 atoms): 37 to 80 s each on 16 vCPUs (AMD EPYC).", "r²SCAN+rVV10 relaxation in our DFT code, 8 runs (108 atoms): 52 to 190 s each on 16 vCPUs (AMD EPYC).", "HSE06 single point in our DFT code (108 atoms): 18 s on one H200.", "HSE06 relaxation in our DFT code, 4 runs (108 atoms): 14 to 26 s each on one H200.", "HSE06 relaxation in our DFT code (108 atoms): 33 s on one H100.", "HSE06 search for a lower electronic state in our DFT code, 3 runs (108 atoms): 51 to 70 s each on one H200.", "r²SCAN+rVV10 search for a lower electronic state in our DFT code, 4 runs (108 atoms): 224 to 2,147 s each on 16 vCPUs (AMD EPYC, Intel Xeon).", "screened hybrid single point in our DFT code (108 atoms): 23 s on one H200.", "screened hybrid single point with a search for a lower electronic state in our DFT code, 2 runs (108 atoms): 108 s each on one H200.", "rev-vdW-DF2 single point in our DFT code (108 atoms): 30 s on 16 vCPUs (AMD EPYC).", "rev-vdW-DF2 relaxation with a search for a lower electronic state in our DFT code, 3 runs (108 atoms): 39 to 180 s each on 16 vCPUs (AMD EPYC).", "r²SCAN+rVV10 spin–orbit single point in our DFT code (108 atoms): 14 s on one H200.", "r²SCAN+rVV10 spin–orbit single point with a search for a lower electronic state in our DFT code, 3 runs (108 atoms): 20 to 77 s each on one H200.", "screened hybrid single point with a search for a lower electronic state in our DFT code (108 atoms): 45 s on one H100."]}